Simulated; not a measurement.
{"formula": "Sc3CoC4", "space_group": "Immm", "property": "electron–phonon coupling and superconductivity", "method": {"name": "An attempt at harmonic phonons and their coupling to the electrons by linear response in r²SCAN, without spin–orbit coupling, and then at the isotropic Eliashberg equations, with an assumed μ* of 0.13, the conventional value (arXiv:cond-mat/9604124), which we take at the phonons' root mean square energy", "program": "dft", "known_error": "In our tests on 39 superconductors it gave 0.3 to 5.5 times the measured transition temperature, and typically 1.3 times, on 20 its λ was typically 1.5 times the value inferred from experiment, and a few metals that hardly superconduct, or don't, got transitions of up to 12 K."}, "caution": "Some of these results are doubtful; see the notes after them.", "values": {"electron_phonon_coupling_lambda": null, "superconducting_temperature_K": null}, "structure": {"cell": {"a": 3.429, "b": 4.324, "c": 11.922}, "sites": [["Sc", "2a", 0, 0, 0], ["Sc", "4j", 0.5, 0, 0.3118], ["Co", "2c", 0.5, 0.5, 0], ["C", "8l", 0, 0.3324, 0.3764]], "relaxed_in": "r²SCAN", "starting_structure": "a measured one from the Crystallography Open Database"}, "ground_state": {"method": "r²SCAN", "program": "dft", "energy_above_hull_meV_per_atom": 0, "magnetic_order": "antiferromagnetic"}, "notes_on_the_results": {"notes": ["No value is given. The ground state has moments, which a run in PBEsol didn't keep, and this calculation is of the crystal without them.", "The run's numbers follow all the same. They may be far off.", "The DFT code relaxed the crystal again in r²SCAN, where its volume is 0.2% smaller. Linear response gave its harmonic phonons and their coupling to the electrons, on a mesh that stands for a supercell 12 Å wide. The electrons' smearing of 0.4 eV, with which the phonons were calculated, can hide a weak charge-density wave. For the sums over the Fermi surface, the phonons and their coupling were interpolated onto a much denser mesh.", "Coupling: λ = 0.39, with 0.35 states per eV per atom at r²SCAN's Fermi level. The phonons that couple have a logarithmic mean of 34.7 meV and a root mean square of 48.8 meV, so λ⟨ω²⟩ = 930 meV². That product goes inversely as the mass of the atoms that move, so it weighs light atoms most, and compares the strength of scattering only between crystals of like masses. The highest phonon is 134.7 meV.", "Phonons under 30.3 meV give half of λ. By wavevector, the 39% of the zone that couples most strongly gives half. The three lowest of the 24 branches give 36%. By the atoms that move, Sc gives 0.15, Co gives 0.09 and C gives 0.15.", "Transition: the isotropic Eliashberg equations give 0.51 K with an assumed repulsion of μ* = 0.13 at the phonons' root mean square energy, 1.3 K with 0.10 and 0.16 K with 0.16. McMillan's formula gives 0.60 K, and Allen and Dynes's 0.61 K.", "The anisotropic equations, which let the gap vary over the Fermi surface as it can in a clean crystal, and follow the density of states away from the Fermi level, give 0.73 K. At a quarter of that temperature, the middle 90% of the states at the Fermi level have gaps of 0.058 to 0.132 meV, a spread of 75% of their mean. With a transition under 1 K, that spread is unsure, and isn't among the values.", "The coupling makes the electrons 1 + λ = 1.39 times as heavy, and with that their heat capacity over the temperature is γ = 9.06 mJ/(mol K²) per formula unit. The bands alone give a plasma energy of E = 3.2 eV and a Fermi speed of v = 0.35 × 10⁶ m/s, in the mean over directions. Without defects, the London penetration depth is then ħc√(1 + λ)/E = 73 nm. Mitrović's fit gives a superconducting gap of Δ = 0.0778 meV for the isotropic transition, and so a coherence length of ħv/(πΔ(1 + λ)) = 681 nm.", "With an eighth of the points on the mesh for the Fermi surface, λ comes out within 1%, and the transition within 0.1 K. The full mesh's density of states is within 3% of the converged one. The phonons' own mesh wasn't refined. The phonons were calculated directly at none of the wavevectors that would double the primitive cell, so an instability there could be missed.", "The remaining notes are on the crystal's structure and ground state.", "DFT often gives a metal weak moments that the real one lacks, so this one's may not be real."]}, "run_times": {"this_property": ["r²SCAN single point, 2 runs (8 atoms): 5 s (128 k-points) and 11 s (1,125 k-points) on 4 vCPUs (AMD EPYC).", "r²SCAN relaxation (8 atoms, 480 k-points, 5 steps): 10 s on 16 vCPUs (AMD EPYC).", "r²SCAN DFPT electron–phonon coupling with its ground state, Boltzmann resistivity and Eliashberg equations (8 atoms, 405 k-points, 15-point q-mesh, 7,680-point fine k- and q-mesh): 19 min on 60 vCPUs (AMD EPYC).", "Together these used 19 vCPU-hours."]}}